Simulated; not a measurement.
{"formula": "C6H10Br2Cl2CuN8", "space_group": "P2_1/c", "property": "relaxed structure and formation energy", "method": {"name": "r²SCAN+rVV10", "program": "dft", "known_error": "On molecular and organic crystals with hydrogen in our tests, none with a Hubbard U, it put 14 formation energies 0.1 eV per atom below their measured enthalpies, and made volumes 5% too small, on average. Its competing phases and elements may have used any of our builds. Put on one zero, their energies agreed within 0.13 meV per atom in nine of ten, but about one magnetic run in fifty ended in another state."}, "notes": ["The hull is built from a list of measured and predicted phases of these elements, in the same method. Most of those were relaxed by a learned potential and then loosely by DFT, which in a few left the potential's cell as it was.", "In our tests the cohesive energies of 22 transition metals missed by 0.4 eV per atom on average, and a compound carries its elements' errors in proportion.", "The formation energy leaves out zero-point energy, which matters with so much hydrogen.", "An organic compound can lie far above the hull and still keep, since its bonds change only over high barriers.", "The groups are judged by their atoms' distances, and leave out bonds to metals.", "A label such as C1 counts that element's sites, in the structure's order.", "Our list of phases has no other structure of this formula, so none was compared.", "r²SCAN binds monovalent Cu in halides too weakly against divalent Cu and the metal, by 0.3 to 0.5 eV for each Cu atom in our tests against measurement. So it makes the real CuCl, CuBr and CuI unstable, and halides with less Cu too stable.", "Without a U, the gap in r²SCAN+rVV10 of a compound with moments on an open d shell can be several times too narrow.", "r²SCAN+rVV10 can choose the wrong magnetic order, or give one to a crystal that really has none."], "caution": "Some of these results are doubtful; see the notes after them.", "values": {"formation_energy_eV_per_atom": -0.063, "energy_above_hull_meV_per_atom": 336, "cohesive_energy_eV_per_atom": 4.12, "band_gap_eV": 0.99, "gap_is_direct": false, "least_direct_gap_eV": 1.47, "density_g_per_cm3": 2.42, "volume_Å3_per_atom": 11.54, "magnetic_order": "ferromagnetic", "kind_of_order_is_decided_in_this_method": false, "net_moment_μB_per_formula_unit": 1.0, "covalent_groups_of_non_metals_per_formula_unit": {"C3H5ClN4": 2}, "dimensions_of_bonding": 2, "is_polar": false, "nearest_neighbours_Å": {"C–H": 1.08, "N–N": 1.28, "C–N": 1.32, "C–Cl": 1.79, "Cu–N": 1.96, "Cu–Br": 2.47}, "neighbours": {"Cu": "2 N at 1.96 Å (180° apart) and 4 Br (2 at 2.47 and 2 at 3.01 Å) [CuN₂Br₄ octahedron, uneven bonds, angles 87 to 93°; 2 more N at 2.94 Å]", "C1": "1 H at 1.08 Å and 2 N at 1.32 and 1.33 Å (N–C–N 107°)", "C2": "2 H at 1.09 Å (110° apart), 1 N at 1.46 Å and 1 C at 1.52 Å (N–C–C 110°)", "C3": "2 H at 1.09 Å (110° apart), 1 C at 1.52 Å and 1 Cl at 1.79 Å (C–C–Cl 108°)", "N1": "1 C at 1.32 Å, 1 N at 1.35 Å (C–N–N 107°) and 1 Cu at 1.96 Å", "N2 and N4": "2 N at 1.28 to 1.35 Å (107 to 110° apart)", "N3": "2 C at 1.33 and 1.46 Å and 1 N at 1.35 Å", "H1, H2, H3, H4 and H5": "1 C at 1.08 to 1.09 Å", "Br": "2 Cu at 2.47 and 3.01 Å (136° apart)", "Cl": "1 C at 1.79 Å"}, "shortest_distances_of_other_pairs_Å": {"Cu–C": 2.96}, "lowest_mixture_of_other_formulas": [{"formula": "NH4Cl", "space_group": "P-43m", "share_of_atoms": 0.414, "formation_energy_eV_per_atom": -0.706, "structure_is_from": "the Materials Project"}, {"formula": "C", "share_of_atoms": 0.207}, {"formula": "N2", "space_group": "P4_2/mnm", "share_of_atoms": 0.19, "formation_energy_eV_per_atom": -0.047, "structure_is_from": "the Materials Project"}, {"formula": "NH4Br", "space_group": "P-43m", "share_of_atoms": 0.103, "formation_energy_eV_per_atom": -0.6, "structure_is_from": "the Materials Project"}, {"formula": "Cu3Br4", "space_group": "P-43m", "share_of_atoms": 0.06, "formation_energy_eV_per_atom": -0.405, "structure_is_from": "OQMD"}, {"formula": "CuBr2", "space_group": "C2/m", "share_of_atoms": 0.026, "formation_energy_eV_per_atom": -0.422, "structure_is_from": "the Materials Project"}], "energy_above_that_mixture_meV_per_atom": 336}, "measured": ["Measured at 293 K: a = 13.173 Å, b = 6.920 Å, c = 7.614 Å and β = 91.49° (Inorganic Chemistry, 2002; COD 4318939). The relaxed volume is 3.5% smaller. In the measured cell, the relaxed fractional coordinates put every atom but H within 0.07 Å of its measured place, and every H within 0.19 Å. A measured place of H is often rough, above all where it was found with X-rays, which hardly see H and put it too near the atom that it is bonded to.", "Measured: volume 11.96 Å³/atom (293 K, diffraction)."], "structure": {"cell": {"a": 13.02, "b": 6.895, "c": 7.462, "beta": 92.05}, "sites": [["Cu", "2a", 0, 0, 0], ["C", "4e", 0.1481, 0.1738, 0.5217], ["C", "4e", 0.3086, 0.5313, 0.0265], ["C", "4e", 0.3676, 0.5767, 0.86], ["N", "4e", 0.1299, 0.1411, 0.9882], ["N", "4e", 0.2198, 0.0589, 0.9433], ["N", "4e", 0.2478, 0.1441, 0.4982], ["N", "4e", 0.2912, 0.1875, 0.9488], ["H", "4e", 0.0942, 0.065, 0.5629], ["H", "4e", 0.2547, 0.6468, 0.0567], ["H", "4e", 0.3167, 0.6261, 0.7505], ["H", "4e", 0.361, 0.5066, 0.1418], ["H", "4e", 0.4127, 0.047, 0.318], ["Br", "4e", 0.078, 0.7077, 0.7383], ["Cl", "4e", 0.4565, 0.7324, 0.4149]], "relaxed_in": "r²SCAN+rVV10", "before_relaxation": {"source": "a measured one from the Crystallography Open Database", "space_group": "P2_1/c", "cell": {"a": 13.173, "b": 6.92, "c": 7.614, "beta": 91.49}, "sites": [["Cu", "2a", 0, 0, 0], ["C", "4e", 0.1478, 0.1726, 0.5174], ["C", "4e", 0.3075, 0.5328, 0.0233], ["C", "4e", 0.3663, 0.5758, 0.8611], ["N", "4e", 0.129, 0.1438, 0.9866], ["N", "4e", 0.2189, 0.0596, 0.9448], ["N", "4e", 0.2463, 0.1426, 0.496], ["N", "4e", 0.29, 0.1883, 0.9502], ["H", "4e", 0.1028, 0.081, 0.55], ["H", "4e", 0.2616, 0.633, 0.051], ["H", "4e", 0.3243, 0.612, 0.766], ["H", "4e", 0.3545, 0.51, 0.125], ["H", "4e", 0.4059, 0.031, 0.329], ["Br", "4e", 0.0767, 0.7057, 0.7296], ["Cl", "4e", 0.4523, 0.7307, 0.4107]]}}, "notes_on_the_results": {"notes": ["DFT reaches this structure both by itself and after a learned potential has taken the relaxation's first steps. No distortion of lower symmetry was looked for, except any that an order of spins or orbitals brings, so the crystal may be unstable against one.", "Through its 2 N and 4 Br, Cu shares corners with 4 Cu (Cu–Br–Cu 136°). That count leaves out C and Cl.", "The strongest bonds, judged by their lengths, form layers, and the shortest contact between those is H–Cl at 2.79 Å. Between atoms other than H it is N–Cl at 3.42 Å.", "The formation energy is relative to fcc Cu, graphite, N₂ molecules, H₂ molecules, solid Br₂ and Cl₂ molecules.", "The relaxed crystal is itself among the listed phases, and the Materials Project or the COD lists a sample in its space group.", "The magnetic order is undecided, since the lowest states are too close to rank with confidence.", "The band gap runs from the top of the valence bands at Γ in the majority spin to the bottom of the conduction bands at a point near k = (0.25, 0, −0.4) in the other. The least direct gap within one spin lies at a point near k = (0.33, 0.25, −0.13). Here k is in the reciprocal axes of the conventional cell."]}, "run_times": {"relaxation_and_ground_state": ["The learned potential PET-MAD, first guess at the structure, which DFT may not use (58 atoms): 30 s on 4 vCPUs (AMD EPYC).", "r²SCAN+rVV10 single point, 20 runs: from 8 s (58 atoms, 18 k-points, light settings) to 39 s (58 atoms, 64 k-points, spin-polarised) on 16 vCPUs, summing to 6.7 min.", "r²SCAN+rVV10 relaxation, 6 runs (spin-polarised): from 14 s (58 atoms, 18 k-points, 2 steps) to 1.7 min (58 atoms, 60 k-points, 2 steps) on 16 vCPUs, summing to 4.6 min.", "r²SCAN+rVV10 single point with band energies, 2 runs (58 atoms, 60 k-points, spin-polarised): 57 s (bands at 47 k-points) and 63 s (bands at 75 k-points) on 16 vCPUs (AMD EPYC).", "Together these used 3.6 vCPU-hours."]}}